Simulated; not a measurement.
{"formula": "AgZn3(CO3)4", "space_group": "C2", "property": "magnetic ground state among collinear orders", "method": {"name": "r²SCAN", "program": "dft", "known_error": "On insulators without a U in our tests, it told rightly whether a magnet has a net moment or is an antiferromagnet in 124 of 135, missed measured ordered moments by 0.4 μB on average, and gave an order to 9 of 22 that really have none. Its competing phases and elements may have used any of our builds. Put on one zero, their energies agreed within 0.13 meV per atom in nine of ten, but about one magnetic run in fifty ended in another state."}, "notes": ["The moments are spins alone, and a site's is that within a sphere whose radius is about 0.4 of its atom's shortest bond.", "A label such as O7 counts that element's sites, in the structure's order."], "caution": "Some of these results are doubtful; see the notes after them.", "values": {"magnetic_order": "antiferromagnetic", "kind_of_order_is_decided_in_this_method": false, "net_moment_μB_per_formula_unit": 0.0, "site_moments_μB": {"Ag": [0.39, -0.39], "O7": [0.08, -0.08], "O4": [0.05, -0.05]}, "list_of_orders": [{"order": "parallel spins", "energy_meV_per_magnetic_atom": 0}, {"order": "the ground state's order (spins opposed in 1/3 of the Ag–Ag pairs at 6.08 Å)", "energy_meV_per_magnetic_atom": 2.7}, {"order": "spins opposed in 2/3 of the Ag–Ag pairs at 6.08 Å", "energy_meV_per_magnetic_atom": 3.3}, {"order": "spins opposed in all of the Ag–Ag pairs at 6.08 Å", "energy_meV_per_magnetic_atom": 7.5}]}, "structure": {"cell": {"a": 7.544, "b": 9.538, "c": 6.074, "beta": 111.56}, "sites": [["Ag", "2a", 0, 0, 0], ["Zn", "2a", 0, 0.4287, 0], ["Zn", "4c", 0.2295, 0.737, 0.5351], ["C", "2b", 0, 0.0052, 0.5], ["C", "2b", 0, 0.4671, 0.5], ["C", "4c", 0.2295, 0.6998, 0.0417], ["O", "2b", 0, 0.6017, 0.5], ["O", "2b", 0, 0.8721, 0.5], ["O", "4c", 0.0673, 0.3997, 0.3649], ["O", "4c", 0.0803, 0.0729, 0.3785], ["O", "4c", 0.1774, 0.766, 0.1881], ["O", "4c", 0.2035, 0.265, 0.0952], ["O", "4c", 0.2189, 0.5636, 0.0276]], "relaxed_in": "r²SCAN", "starting_structure": "a calculated one from the Alexandria database"}, "ground_state": {"method": "r²SCAN", "program": "dft", "energy_above_hull_meV_per_atom": 35}, "notes_on_the_results": {"notes": ["By their coarse meshes of k-points, the list's energies can be several meV off.", "The crystal's relaxation began in space group R32 with 20 atoms in the primitive cell, and didn't keep that symmetry.", "The magnetic order is undecided, since the states that were compared may fill their orbitals differently. The values are for the one that ends lowest. Spins are opposed in 1/3 of the Ag–Ag pairs at 6.08 Å and in 2/3 at 7.55 Å. The spins form alternating (001) layers, 5.6 Å apart.", "This is the lowest state found from 13 collinear starts. The list's distances and energies, per Ag, are from rougher runs with fewer k-points, on one structure from earlier in the search, far from the final one. With the two compared states relaxed and with the full k-points, this state lies 55 meV per Ag below parallel spins. The list leaves out further states, from +8.2 up. In the list, the state at 0 is a metal.", "This order ends lower than in the list, after a relaxation that shifts atoms by up to 0.25 Å.", "The starting structure's symmetry leaves electrons in a partly filled degenerate level, so strains that split it were tried too, and led to this state. Parallel spins weren't found with it split alike, so the difference between the two isn't a coupling of spins alone.", "The spins lie far apart for so large a coupling. So the final difference probably comes from a distortion or a state that only one of the orders reached.", "Without a U, the gap in r²SCAN of a compound with moments on an open d shell can be several times too narrow."]}}